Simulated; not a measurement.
{"defect": "a vacancy of N", "passivant": "H and F", "place": "0.1 Å into the Si from interface 1, Si(001) under Si₃N₄", "stack": "Si₃N₄ on Si(001)", "series": ["the passivants of one N vacancy (at N219, a vacancy of N) in a stack of Si₃N₄ on Si(001), by the passivant"], "model": "The clean cell has 253 atoms and is 11.5 × 11.5 Å in the plane. It repeats 19 Å of Si and 10 Å of amorphous Si₃N₄, with no vacuum. In the plane the Si has r²SCAN's lattice constant (a = 5.444 Å). The film is one small network of about 2.9 g/cm³, which stands in for the glass. 12% of its atoms are H, which its band edges and permittivity leave out. The channel's atoms with one, two and three bonds to N number 1, 6 and 2 at interface 1, and 2, 5 and 3 at interface 2. The cell has one twofold N atom and one fourfold N atom. The cell is one of 48 networks that were annealed by switching bonds under a model of springs, with 18 H atoms on chosen sorts of site. The learned potential PET-MAD relaxed the lowest, and r²SCAN chose among eight for a low energy, a clean gap, a small field in the channel and a usual density. The cell was aged until 47 anneals and pushes with PET-MAD proposed nothing that r²SCAN put 0.01 eV lower. r²SCAN then relaxed its atoms and its period. A real interface has many local structures, and this is only one.", "method": "Plane-wave PAW DFT in our DFT code, with waves that fade out about a cutoff of 510 eV and end at 561, the one k-point (¼, ¼, ¼) and 0.01 eV of Gaussian smearing. The meta-GGA r²SCAN and the screened hybrid HSE06 each relaxed all the atoms, at a fixed lattice. The learned potential PET-MAD, which knows no charge, relaxed 72 starts of the bare defect and 56 with the passivant, and proposed their forms. Rough neutral single points, and then the relaxed states' orbitals, suggested which charges could be stable with the Fermi level between about -1.5 and 2.7 eV on HSE06's scale below. No charge past ±4 was tried, nor past ±2 in a cell that differs from the clean one only by an O atom or an added H. r²SCAN relaxed the likeliest forms, and any that were built by rule, with the charge +3, +2, +1, 0, −1, −2 or −3 when bare and +1, 0 or −1 with the passivant. In each charge that the bare defect or the passivated one held, it also relaxed any new form among the lowest two that another learned potential found from those forms and 32 or more distortions. For the bare and the passivated defect that search had two rounds, whose starts and forms are counted together, repeats included. The second had more and other distortions, and handed up to twice as many forms to r²SCAN. HSE06 relaxed the lowest of them, and further starts. Each charge's lowest state was then solved again with a free spin and a search for lower electronic states. A charge counts only if it stays at the defect, and its periodic images are removed by this study's own solution of Komsa and Pasquarello's model for layered dielectrics. The single points are only of the charges that HSE06 holds. So small a cell can't show a shallow level. A layer's band edges are calculated apart, in the same functional on a k-mesh, and lined up by the potential at its inner atoms. They are the bulk material's, and lack a thin layer's confinement, though a monolayer's are those of the lone sheet. A crystal's have r²SCAN's shift from spin–orbit coupling, which nothing else has, and a glass's lie in the tails of its bands. No energy has vibrations or temperature.", "known_errors": "Against 10 measured activation energies of H₂'s reaction with dangling bonds and of the H's loss, with zero-point terms, HSE06 was 0.35 eV off on average (16% of their size). That missed our marks, but beat predicting no change between like cases. The others' mean misses were: HISS 0.36 eV (17%), r²SCAN 0.39 eV (18%). At the Si and Ge of a channel, its barriers counted from H₂ in the gas were on average 0.33 eV too low (21%), and its energies to free an H atom 0.48 eV too high (18%). Some of the measured barriers count from H₂ dissolved in the oxide, which could move that first error by 0.1 eV (6%) either way. Those are all in Si, SiGe, SiC or SiO₂, and no other material's, passivant's or step's energy was checked. r²SCAN's anharmonic X–H stretches were on average 2.6% from 12 measured ones, some of them on free surfaces. That failed our check, as it did no better between like cases than predicting no change. Against 10 measured levels of dangling bonds at Si and SiC under SiO₂, HSE06 was 0.58 eV off on average (28% of the gap). That failed our check, as it did no better between like cases than predicting no change. On Si its +1/0 levels were on average 0.31 eV too low (28%), and its 0/−1 levels 0.13 eV too high (12%). On SiC those of a C adatom over a second-layer C, which may not be the measured centre, were 2.01 eV too high (62%). Against 46 measured levels of main-group defects in bulk crystals, placed in the middle of such stacks' channels, HSE06 gave a value for 43, and was 0.13 eV off on average (7% of the gap). That missed our marks, but beat predicting no change between like cases. Against 24 measured levels of transition metals placed likewise, HSE06 was 0.18 eV off on average (13% of the gap). That passed our check. Against 9 measured levels in insulators, which are less surely assigned, HSE06 gave a value for 7, and was 0.54 eV off on average (8% of the insulator's calculated gap), mostly too low. That missed our marks, but beat predicting no change between like cases. Against 36 measured valence offsets at insulators, HSE06 was 0.73 eV off on average (36% of their size), mostly too low. That missed our marks, but beat predicting no change between like cases. HSE06's isotropic hyperfine couplings were a median of 22% from 9 measured ones. That missed our marks, but beat predicting no change between like cases. This stack's HSE06 barrier for holes from Si into amorphous Si₃N₄, as a mean over its interfaces, is 0.43 eV (23%) under the median of 5 laboratories' measurements. This stack's HSE06 barrier for electrons from the valence edge of Si into amorphous Si₃N₄, as a mean over its interfaces, is 0.20 eV (6%) under one laboratory's measurement. At the nitride's K centre (a dangling bond on Si with three N behind it), HSE06 had the neutral's spin on that Si, as measured, at 6 of 6 sites, and the measured negative U at 2 of 6 sites (with no value at 1). The mean of its two levels was 1.22 eV too low (27% of the gap). This is no independent check. A 4×4 k-mesh moved r²SCAN's formation energies of seven defects by up to 0.03 eV (about 1%) in a stack on Si that is 12 Å wide, and a Si vacancy's by 0.18 eV (about 5%) in one of 11 Å. The search for forms had one round unless the method says two, and it can miss a lower one, above all in a glass. After one round, a harder search put some charge over 0.1 eV lower in r²SCAN in 18 of 70 random defects, by 0.55 eV on average (19% of those formation energies) and up to 1.3. After two, a third round did so in 8 of 50 others, by 0.47 eV on average (23% of those formation energies) and up to 1.0. A state with fewer than two unpaired electrons had our DFT code's light search for lower electronic states, and its standard one lowered none of 180 such states. In 139 defects, VASP's r²SCAN levels on the same structures differed by 0.02 eV on average (0.8% of the first layer's HSE06 gap). In 73 cases drawn at random, a wider search from another seed found a passivated form over 0.1 eV lower in r²SCAN for 21, by up to 3.44 eV (74% of its binding energy). In 69 cases, VASP's r²SCAN binding energy on the same structures differed by 0.03 eV on average (0.5%).", "notes": ["With the passivant: At a level outside the gap of Si, one of the two charges would in time give its carrier to those bands. It stays at the defect here, since this thin cell's gap is wider or its own atoms hold it."], "conventions": "Edges, levels and orbitals count from each functional's own valence edge of Si, where that layer comes nearest to the bare defect. A built-in field makes that edge vary with depth, which moves any energy that changes the charge. A binding energy is what it takes to remove the passivant, and a reaction energy is negative where passivation gives energy off. An energy at an edge or at mid-gap has the Fermi level there in Si, and each defect in its lowest held charge. Atoms keep their numbers in the clean stack, added ones follow those, and z runs across the layers. Each near atom is at its periodic image nearest the defect, so a bond may cross the cell's edge. An IAO charge is an atom's charge in our DFT code's intrinsic atomic orbitals.", "band_edges_eV": {"HSE06": {"Si": {"valence": 0.0, "conduction": 1.13}, "amorphous Si₃N₄": {"valence": -1.51, "conduction": 2.94}}, "HISS": {"Si": {"valence": 0.0, "conduction": 1.41}, "amorphous Si₃N₄": {"valence": -1.79, "conduction": 3.49}}, "TASK": {"Si": {"valence": 0.0, "conduction": 1.0}, "amorphous Si₃N₄": {"valence": -1.4, "conduction": 3.11}}, "r²SCAN": {"Si": {"valence": 0.0, "conduction": 0.76}, "amorphous Si₃N₄": {"valence": -1.17, "conduction": 2.39}}, "G₀W₀ from HSE06, in the bulk crystal, on HSE06's scale, with no like correction to the defect's levels": {"known_error": "G₀W₀'s edges aren't shown to be better than the hybrids'. It has no vertex terms or vibrations, its gap of Si is 1.41 eV, or 26% over the 1.12 measured at room temperature, and a start from r²SCAN made seven crystals' gaps 6 to 15% narrower.", "Si": {"valence": -0.55, "conduction": 0.86}}}, "binding_energy_eV": {"against a free H atom and a free F atom": {"with both in charge +1": {"HSE06": 8.76, "HISS": 9.09, "r²SCAN": 9.0}, "with both in charge 0": {"HSE06": 8.45, "HISS": 8.79, "r²SCAN": 8.74}, "with both in charge −1": {"HSE06": 7.98, "HISS": 8.31, "r²SCAN": 8.28}, "at the valence edge": {"HSE06": 8.76, "HISS": 9.09, "r²SCAN": 9.0}, "at mid-gap": {"HSE06": 8.55, "HISS": 8.92, "r²SCAN": 8.74}, "at the conduction edge": {"HSE06": 8.12, "HISS": 8.55, "r²SCAN": 8.53}}}, "reaction_energy_at_mid-gap_eV": {"exchanging atoms with H₂ molecules and F₂ molecules": {"HSE06": -5.51, "HISS": -6.01, "r²SCAN": -5.55}, "from HF": {"HSE06": -2.6, "HISS": -2.97, "r²SCAN": -2.73}}, "effect on the gap of Si": {"bare, it has a deep level in the gap; with the passivant, it has a deep level in the gap": ["HSE06", "HISS", "TASK", "r²SCAN"]}, "lowest_held_charges_as_the_Fermi_level_rises_through_that_gap": {"bare": {"HSE06": ["+1", "0", "−1"], "HISS": ["+1", "0", "−1"], "TASK": ["+1", "0", "−1"], "r²SCAN": ["+1", "0", "−1"]}, "passivated": {"HSE06": ["+1", "0"], "HISS": ["+1", "0"], "TASK": ["+1", "0"], "r²SCAN": ["+1", "0"]}}, "charge_transition_levels_eV": {"bare": {"+1/0": {"HSE06": 0.36, "HISS": 0.54, "TASK": 0.07, "r²SCAN": 0.1}, "0/−1": {"HSE06": 0.8, "HISS": 1.17, "TASK": 0.51, "r²SCAN": 0.55}}, "passivated": {"+1/0": {"HSE06": 0.66, "HISS": 0.83, "TASK": 0.37, "r²SCAN": 0.36}, "0/−1": {"HSE06": 1.27, "HISS": 1.65, "TASK": 1.18, "r²SCAN": 1.02}}}, "agreement_of_the_functionals": {"spread_of_the_binding_energy_at_mid-gap": "0.37 eV, or 4% of HSE06's binding energy", "all_give_the_reaction_with_the_elements_one_sign": true}, "bare_at_mid-gap_in_HSE06": [{"charge": "0", "net_spin_moment_mu_B": 1, "atoms": [{"atom": "Si186", "bonds_angstrom": {"N239": 1.719, "N133": 1.741, "N229": 1.756}, "bond_angles_degrees": [95.2, 103.1, 128.0], "iao_charge": 1.15, "iao_charge_in_the_clean_stack": 1.45}, {"atom": "Si112", "bonds_angstrom": {"N225": 1.786, "Si103": 2.355, "Si104": 2.496}, "bond_angles_degrees": [96.2, 103.9, 109.6], "iao_charge": 0.34, "iao_charge_in_the_clean_stack": 0.82}, {"atom": "Si109", "bonds_angstrom": {"N211": 1.774, "Si100": 2.319, "Si105": 2.401}, "bond_angles_degrees": [103.0, 114.8, 125.4], "iao_charge": 0.37, "iao_charge_in_the_clean_stack": 0.8}], "distances_across_the_defect_angstrom": {"Si186–Si112": 2.81, "Si112–Si109": 3.44, "Si186–Si109": 3.87}, "largest_move_of_a_host_atom_angstrom": {"within 5 Å": 0.5, "beyond": 0.16}, "hirshfeld_spins": {"Si109": 0.43, "N211": 0.07}, "hyperfine_couplings_MHz": [{"atom": "Si109", "isotope": "Si-29", "isotropic": -227.0, "principal_values": [-337.0, -173.4, -170.7]}, {"atom": "Si186", "isotope": "Si-29", "isotropic": -73.5, "principal_values": [-83.9, -68.6, -67.8]}, {"atom": "Si105", "isotope": "Si-29", "isotropic": -25.0, "principal_values": [-33.5, -22.3, -19.1]}, {"atom": "Si112", "isotope": "Si-29", "isotropic": 13.1, "principal_values": [8.8, 10.6, 19.8]}], "localised_orbitals": [{"eV": 0.03, "spin": "up", "filling": 1.0, "share_on_the_near_atoms": 0.6, "largest_shares": {"Si109": 0.3, "N211": 0.06, "Si112": 0.06, "Si105": 0.05}}, {"eV": 1.25, "spin": "down", "filling": 0.0, "share_on_the_near_atoms": 0.6, "largest_shares": {"Si109": 0.27, "Si112": 0.08, "Si186": 0.05, "Si105": 0.05}}], "included_correction_for_periodic_images_eV": 0.0}], "passivated_in_HSE06": [{"charge": "+1", "net_spin_moment_mu_B": 0, "atoms": [{"atom": "H254", "bonds_angstrom": {"Si186": 1.494}, "iao_charge": -0.2}, {"atom": "F255", "bonds_angstrom": {"Si112": 1.646}, "iao_charge": -0.54}, {"atom": "Si186", "bonds_angstrom": {"H254": 1.494, "N239": 1.692, "N133": 1.721, "N229": 1.745}, "bond_angles_degrees": [100.1, 103.2, 105.3, 107.6, 108.7, 129.2], "iao_charge": 1.3, "iao_charge_in_the_clean_stack": 1.45}, {"atom": "Si112", "bonds_angstrom": {"F255": 1.646, "N225": 1.741, "Si104": 2.334, "Si103": 2.359}, "bond_angles_degrees": [98.3, 107.4, 110.6, 110.9, 112.7, 116.7], "iao_charge": 0.97, "iao_charge_in_the_clean_stack": 0.82}, {"atom": "Si109", "bonds_angstrom": {"N211": 1.706, "Si100": 2.319, "Si105": 2.432}, "bond_angles_degrees": [107.2, 117.9, 133.8], "iao_charge": 0.73, "iao_charge_in_the_clean_stack": 0.8}], "distances_across_the_defect_angstrom": {"Si186–Si112": 3.77, "Si112–Si109": 3.96, "Si186–Si109": 4.44}, "new_bonds_angstrom": {"Si112–F255": 1.65, "Si186–H254": 1.49}, "largest_move_of_a_host_atom_angstrom": {"within 5 Å": 0.9, "beyond": 0.15}, "localised_orbitals": [{"eV": 0.9, "spin": "both", "filling": 0.0, "share_on_the_near_atoms": 0.6, "largest_shares": {"Si109": 0.34, "N211": 0.06}}], "included_correction_for_periodic_images_eV": 0.07, "near_atoms_angstrom": {"F255": [0.89, 0.2, -0.42], "H254": [-1.2, -0.37, 0.29], "Si112": [0.65, -1.13, -1.35], "Si186": [-1.22, -0.11, 1.76], "N229": [-0.05, -1.29, 2.3], "N225": [0.57, -2.57, -0.37], "N239": [-1.22, 1.57, 1.99], "Si184": [-0.34, -2.61, 1.17], "Si103": [-1.39, -0.96, -2.52], "Si109": [0.36, 2.82, -1.18], "N211": [-0.22, 3.25, 0.36], "Si117": [-3.34, -0.5, -1.21], "N238": [-2.02, -2.86, 0.89], "N133": [-2.79, -0.63, 2.24], "Si174": [-1.83, 2.95, 1.13], "Si158": [-3.28, -1.64, 0.97], "Si104": [2.6, -1.02, -2.62], "Si100": [-1.47, 2.7, -2.6], "Si115": [-3.32, 1.96, -1.33], "H134": [-3.39, 0.12, 2.57], "Si105": [2.58, 2.73, -2.17], "N224": [3.52, 1.47, 2.09], "N248": [4.72, 0.35, -0.17]}}, {"charge": "0", "net_spin_moment_mu_B": 1, "atoms": [{"atom": "H254", "bonds_angstrom": {"Si186": 1.493}, "iao_charge": -0.2}, {"atom": "F255", "bonds_angstrom": {"Si112": 1.623}, "iao_charge": -0.54}, {"atom": "Si186", "bonds_angstrom": {"H254": 1.493, "N239": 1.69, "N133": 1.726, "N229": 1.749}, "bond_angles_degrees": [100.3, 103.9, 104.9, 107.6, 107.7, 129.8], "iao_charge": 1.3, "iao_charge_in_the_clean_stack": 1.45}, {"atom": "Si112", "bonds_angstrom": {"F255": 1.623, "N225": 1.737, "Si104": 2.334, "Si103": 2.383}, "bond_angles_degrees": [99.4, 103.7, 105.7, 113.6, 115.2, 119.2], "iao_charge": 0.97, "iao_charge_in_the_clean_stack": 0.82}, {"atom": "Si109", "bonds_angstrom": {"N211": 1.777, "Si100": 2.292, "Si105": 2.398}, "bond_angles_degrees": [105.3, 116.2, 129.2], "iao_charge": 0.38, "iao_charge_in_the_clean_stack": 0.8}], "distances_across_the_defect_angstrom": {"Si186–Si112": 3.73, "Si112–Si109": 3.8, "Si186–Si109": 4.28}, "new_bonds_angstrom": {"Si112–F255": 1.62, "Si186–H254": 1.49}, "largest_move_of_a_host_atom_angstrom": {"within 5 Å": 0.88, "beyond": 0.15}, "hirshfeld_spins": {"Si109": 0.49}, "hyperfine_couplings_MHz": [{"atom": "Si109", "isotope": "Si-29", "isotropic": -245.0, "principal_values": [-375.6, -181.4, -178.0]}, {"atom": "F255", "isotope": "F-19", "isotropic": 233.5, "principal_values": [194.1, 195.9, 310.4]}, {"atom": "Si95", "isotope": "Si-29", "isotropic": -61.8, "principal_values": [-69.2, -59.0, -57.2]}, {"atom": "Si92", "isotope": "Si-29", "isotropic": -43.1, "principal_values": [-51.8, -39.5, -38.0]}], "localised_orbitals": [{"eV": 0.3, "spin": "up", "filling": 1.0, "share_on_the_near_atoms": 0.6, "largest_shares": {"Si109": 0.41, "N211": 0.07}}], "included_correction_for_periodic_images_eV": 0.0}, {"charge": "−1", "net_spin_moment_mu_B": 0, "atoms": [{"atom": "H254", "bonds_angstrom": {"Si186": 1.49}, "iao_charge": -0.19}, {"atom": "F255", "bonds_angstrom": {"Si112": 1.619}, "iao_charge": -0.55}, {"atom": "Si186", "bonds_angstrom": {"H254": 1.49, "N239": 1.692, "N133": 1.728, "N229": 1.751}, "bond_angles_degrees": [100.3, 103.2, 105.5, 107.5, 108.5, 129.1], "iao_charge": 1.3, "iao_charge_in_the_clean_stack": 1.45}, {"atom": "Si112", "bonds_angstrom": {"F255": 1.619, "N225": 1.742, "Si104": 2.333, "Si103": 2.37}, "bond_angles_degrees": [99.4, 106.5, 106.9, 113.7, 115.1, 115.1], "iao_charge": 0.98, "iao_charge_in_the_clean_stack": 0.82}, {"atom": "Si109", "bonds_angstrom": {"N211": 1.826, "Si100": 2.327, "Si105": 2.435}, "bond_angles_degrees": [102.4, 111.4, 126.5], "iao_charge": 0.19, "iao_charge_in_the_clean_stack": 0.8}], "distances_across_the_defect_angstrom": {"Si186–Si112": 3.74, "Si112–Si109": 4.69, "Si186–Si109": 4.99}, "new_bonds_angstrom": {"Si112–F255": 1.62, "Si186–H254": 1.49}, "largest_move_of_a_host_atom_angstrom": {"within 5 Å": 1.51, "beyond": 0.14}, "localised_orbitals": [{"eV": 0.91, "spin": "both", "filling": 1.0, "share_on_the_near_atoms": 0.57, "largest_shares": {"Si109": 0.32, "Si105": 0.08, "Si100": 0.06}}], "included_correction_for_periodic_images_eV": 0.04}], "hydrogen's_vibrations_in_r²SCAN": {"charge": "+1", "stretches_with_only_that_bond's_atoms_moving_per_cm": [{"bond": "Si186–H254", "length_angstrom": 1.489, "with_H": {"harmonic": 2158, "anharmonic_fundamental": 2083}, "with_D": {"harmonic": 1553, "anharmonic_fundamental": 1514}}]}, "higher_forms_with_the_passivant": {"charge +1": {"r²SCAN": [{"eV_higher": 0.04, "net_spin_moment_mu_B": 0, "new_bonds_angstrom": {"Si109–H254": 1.53, "Si186–F255": 1.64}}, {"eV_higher": 0.17, "net_spin_moment_mu_B": 0, "new_bonds_angstrom": {"Si112–H254": 1.51, "Si186–F255": 1.62}}, {"eV_higher": 1.61, "net_spin_moment_mu_B": 0, "new_bonds_angstrom": {"Si186–F255": 1.62, "N239–H254": 1.02}}, {"eV_higher": 1.91, "net_spin_moment_mu_B": 0, "new_bonds_angstrom": {"Si186–F255": 1.64, "N211–H254": 1.03}}]}, "charge 0": {"r²SCAN": [{"eV_higher": 0.08, "net_spin_moment_mu_B": 1, "new_bonds_angstrom": {"Si112–H254": 1.49, "Si186–F255": 1.62}}, {"eV_higher": 0.18, "net_spin_moment_mu_B": 1, "new_bonds_angstrom": {"Si109–F255": 1.63, "Si186–H254": 1.49}}, {"eV_higher": 2.18, "net_spin_moment_mu_B": 1, "new_bonds_angstrom": {"Si186–F255": 1.6, "N229–H254": 1.04}}, {"eV_higher": 2.25, "net_spin_moment_mu_B": 1, "new_bonds_angstrom": {"Si186–F255": 1.61, "N239–H254": 1.02}}]}, "charge −1": {"r²SCAN": [{"eV_higher": 0.12, "net_spin_moment_mu_B": 0, "new_bonds_angstrom": {"Si109–H254": 1.49, "Si186–F255": 1.62}}, {"eV_higher": 0.17, "net_spin_moment_mu_B": 0, "new_bonds_angstrom": {"Si109–F255": 1.63, "Si186–H254": 1.49}}]}}, "run_times": ["r²SCAN relaxation in our DFT code, 34 runs (252 to 253 atoms): 48 to 564 s each on 16 vCPUs (AMD EPYC).", "search of the defect's forms with the learned potential PET-MAD, 4 runs (252 to 254 atoms): 225 to 531 s each on 16 vCPUs (AMD EPYC, Intel Xeon).", "r²SCAN single point with a search for lower states in our DFT code, 4 runs (252 to 253 atoms): 81 to 236 s each on 16 vCPUs (AMD EPYC, Intel Xeon).", "r²SCAN rough single points on the proposed forms in our DFT code, 14 runs (252 to 254 atoms): 42 to 216 s each on 16 vCPUs (AMD EPYC, AMD EPYC 9755, Intel Xeon, Intel Xeon 6975P-C, Intel Xeon Platinum 8488C).", "relaxations with a learned potential, and not DFT, 12 runs (252 to 254 atoms): 3 to 13 s each on one shared H100.", "HSE06 relaxation in our DFT code (253 atoms): 280 s on 16 vCPUs (AMD EPYC).", "HSE06 single point with a search for lower states in our DFT code (253 atoms): 389 s on 32 vCPUs (AMD EPYC).", "HSE06 relaxation in our DFT code, 5 runs (252 to 254 atoms): 15 to 27 s each on one H100.", "HSE06 relaxation in our DFT code, 2 runs (252 atoms): 19 to 23 s each on one H200.", "HSE06 single point with a search for lower states in our DFT code, 5 runs (252 to 254 atoms): 30 to 33 s each on one H100.", "HSE06 single point with a search for lower states in our DFT code (252 atoms): 40 s on one H200.", "HISS single point with a search for lower states in our DFT code, 2 runs (252 atoms): 46 to 60 s each on one H200.", "HISS single point with a search for lower states in our DFT code (253 atoms): 376 s on 32 vCPUs (AMD EPYC).", "HISS single point with a search for lower states in our DFT code, 4 runs (252 to 254 atoms): 44 to 66 s each on one H100.", "TASK single point with a search for lower states in our DFT code, 4 runs (252 to 253 atoms): 80 to 235 s each on 16 vCPUs (AMD EPYC).", "r²SCAN relaxation in our DFT code, 24 runs (254 atoms): 10 to 18 s each on one H100.", "r²SCAN single point with a search for lower states in our DFT code, 3 runs (254 atoms): 12 to 17 s each on one H100.", "TASK single point with a search for lower states in our DFT code, 3 runs (254 atoms): 12 to 13 s each on one H100.", "r²SCAN displacements of hydrogen in our DFT code (254 atoms): 476 s on 16 vCPUs (Intel Xeon Platinum 8259CL)."]}